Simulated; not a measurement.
{"formula": "Ga2SbAs", "space_group": "P-4m2", "property": "point defect", "of": {"defect": "As vacancy"}, "method": {"name": "HSE06 supercell at one k-point, with the atoms held where r²SCAN+rVV10 left them after a search in PBEsol, and corrected for its size", "program": "VASP 6.6.1, with our DFT code for the band gap and the permittivities, and pydefect 0.10.1 for the correction", "known_error": "Seven anion vacancies' levels were 0.5 eV from measured ones on average."}, "notes": ["Charges from +3 to −3 were calculated, in a supercell of 48 atoms whose images lie 11.0 Å apart. There, at one mean-value k-point, away from Γ, VASP relaxed 23 defect structures with PBEsol, and then, with r²SCAN+rVV10, the best at each charge that the defect held. A relaxation stops, often at its first step in the second functional, once it is predicted to gain under 4 meV more in the first or 8 meV in the second, and that gain is counted. One that runs out of steps may have up to 50 meV left. The size correction (after Kumagai and Oba) uses a static permittivity of 15.9. Across a direct gap of only 0.32 eV that permittivity may be too large, and so the correction too small.", "The remaining notes are on the crystal's structure and ground state.", "The ground state's two gaps alone don't show whether spin–orbit coupling has inverted the bands.", "With spin–orbit coupling a gap in r²SCAN+rVV10 is usually too narrow, unless the bands are inverted, so it needn't be nearer the real one than the gap without."], "caution": "Some of these results are doubtful; see the notes after them.", "values": {"host_band_gap_eV": 0.66}, "structure": {"cell": {"a": 4.157, "c": 5.88}, "sites": [["Ga", "2g", 0, 0.5, 0.2672], ["Sb", "1a", 0, 0, 0], ["As", "1c", 0.5, 0.5, 0.5]], "relaxed_in": "r²SCAN+rVV10", "starting_structure": "an ordered model of a disordered alloy, made by putting other elements into a structure from the Materials Project or the Crystallography Open Database and relaxing it with the learned potential PET-OMat"}, "ground_state": {"method": "r²SCAN+rVV10", "program": "our DFT code", "energy_above_hull_meV_per_atom": 35, "magnetic_order": "none"}, "notes_on_the_results": {"notes": ["VASP then ran HSE06 on five of the defect's structures and on the perfect cell, with the atoms held. Those are the states that were stable in r²SCAN or might become so, and the hybrid hasn't tested any other charge. The valence-band top is the perfect cell's highest level, moved by r²SCAN's step from its k-point to the true top, and the gap of 0.7 eV is HSE06's by our DFT code. These values leave out spin–orbit coupling, which narrows the ground state's gap by 0.18 eV.", "The study in r²SCAN has these doubts. The closed shell at a charge of −1 came out unstable beside a stable open one, from whose structure it wasn't started. So a lower form or spin of it may have been missed, and its energy and levels aren't settled. That charge may be the lowest in mid-gap, so the energy there isn't settled. The hybrid ran only on its structures, so a level beside a charge of −1 isn't settled here either.", "As the Fermi level rises through the gap, the defect's charge seems to go from +1 to −2, then −3. (+1/−2) isn't settled, and came out 0.51 eV above the valence-band top and 0.15 eV below the conduction-band bottom. It takes more than one electron at once (negative U), and there the charge 0 lies 0.15 eV higher by a hydrogen-like estimate and −1 lies 0.12 eV higher. (−2/−3) lies 0.66 eV above the valence-band top and 0.00 eV below the conduction-band bottom.", "Counting from the valence-band top, the study from r²SCAN+rVV10's energies, in the same gap, has (+1/−2) at 0.26 eV; (−2/−3) at 0.59 eV. Not all of that study's levels are settled.", "At a charge of +1, its 4 nearest Ga (at first 2.49 Å away) move by up to 0.6 Å outwards and 0.5 Å inwards. At a charge of −2, with one unpaired electron and 51% of the atoms' spin on two Sb, one Ga atom nearby moves 2.8 Å, into the empty site, and then has 3 Ga at 2.43 Å. At a charge of −3, one Ga atom nearby moves 2.8 Å, into the empty site, and then has 3 Ga at 2.42 Å.", "That near the conduction-band bottom, and at so high a charge, (+1/−2) and (−2/−3) may not lie in the gap at all, given the error of the correction for the cell's size.", "At a charge of −2 and −3 it has in effect become Ga on As's site beside a vacancy of Ga. No barrier to that change was calculated, so a plain vacancy may persist, with other levels. Only the nearest neighbours are listed, so longer bonds may be left out.", "The remaining notes are on the crystal's structure and ground state.", "In r²SCAN+rVV10, a gap as narrow as this crystal's is often half the real one, or less."]}, "run_times": {"this_property": ["Our DFT code, r²SCAN single point, 2 runs (4 atoms): 5 s (96 k-points) and 7 s (392 k-points) on 4 vCPUs (AMD EPYC).", "Our DFT code, r²SCAN single point with band energies, 4 runs (4 atoms): from 7 s (216 k-points, bands at 13 k-points) to 9 s (216 k-points, bands at 138 k-points) on 4 vCPUs (AMD EPYC), summing to 30 s.", "Our DFT code, HSE06 single point with band energies (4 atoms, 245 k-points, bands at 3 k-points): 44 s on 16 vCPUs (AMD EPYC).", "Our DFT code, r²SCAN DFPT Γ-point phonons, permittivity and Born charges with their ground state (4 atoms, 392 k-points, 4,400-point k-mesh for the density and further k-points of its own for the field's response): 47 s on 16 vCPUs (AMD EPYC).", "pydefect, finite-size charge corrections, 30 runs: 2 to 4 s each on 4 vCPUs, summing to 66 s.", "Its runs, timed or not, include those on the perfect crystal, and the semilocal search for the defect's structures."]}}